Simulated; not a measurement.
{"formula": "SrHI3O9", "space_group": "P2_1/c", "property": "the gap and the moments in a hybrid functional", "method": {"name": "a hybrid functional, starting from the crystal as relaxed in r²SCAN", "program": "dft", "settings": {"hybrid": "r2SCAN0"}, "run_in": "r²SCAN0", "as_run": ["The DFT code calculated the crystal as relaxed in r²SCAN, with no atom moved, in r²SCAN0, which has 25% exact exchange at every range, with the rest of exchange and correlation from r²SCAN."], "in_general": "Bands and any moments are made self-consistent in the hybrid from the ground state's magnetic order, with atoms held and without spin–orbit coupling. The less a crystal screens, the more exact exchange it needs. In our tests against 125 nonmagnetic solids' measured gaps, HSE06 was mostly nearer where PBE0 gave under 5 eV, which averaged 0.5 too wide. PBE0 was nearer above. Beyond 6.5 eV both fell short. The DFT code gives the levels and the moments, and our own scripts find the band edges among them."}, "notes": ["The DFT code calculated the crystal as relaxed in r²SCAN, with no atom moved, in r²SCAN0, which has 25% exact exchange at every range, with the rest of exchange and correlation from r²SCAN."], "structure": {"cell": {"a": 7.085, "b": 16.1, "c": 7.385, "beta": 93.13}, "sites": [["Sr", "4e", 0.2401, 0.0437, 0.376], ["H", "4e", 0.0545, 0.63, 0.8138], ["I", "4e", 0.1515, 0.2307, 0.0324], ["I", "4e", 0.2667, 0.5256, 0.3772], ["I", "4e", 0.3814, 0.6859, 0.8641], ["O", "4e", 0.1147, 0.5144, 0.1736], ["O", "4e", 0.1401, 0.1849, 0.259], ["O", "4e", 0.1528, 0.1628, 0.6152], ["O", "4e", 0.1764, 0.0547, 0.0191], ["O", "4e", 0.1785, 0.6114, 0.769], ["O", "4e", 0.2198, 0.7455, 0.4695], ["O", "4e", 0.4094, 0.2213, 0.0129], ["O", "4e", 0.4459, 0.615, 0.0454], ["O", "4e", 0.478, 0.0245, 0.8011]], "relaxed_in": "r²SCAN", "starting_structure": "a calculated one from the Open Quantum Materials Database"}, "values": {"band_gap_by_r²SCAN0_in_eV": 5.59}, "notes_on_the_results": {"notes": ["Band gap (r²SCAN0): 5.59 eV, direct, at the zone-boundary point k = (0.5, 0, 0). The valence bands are as high at Γ, to within 0.01 eV. r²SCAN's own gap is 3.70 eV, and direct. Here k is in the reciprocal axes of the conventional cell."]}, "run_times": {"this_calculation": ["r²SCAN0 single point with band energies (56 atoms, 8 k-points, bands at 4 k-points): 2.2 min on 32 vCPUs (Intel Xeon)."]}}